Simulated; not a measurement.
{"film": "amorphous Ga–Zn oxide (Ga:Zn = 2:1)", "defect": "an oxygen vacancy", "method": "Plane-wave PAW DFT in VASP 6.6.1, with the potentials In_d, Ga_d_GW, Zn, O and H, at 450 eV, in a periodic amorphous cell of about 72 metal atoms, made self-consistent at the one k-point (¼, ¼, ¼). Each run begins with a rough one in PBEsol, which in a charged cell gives a BRMIX warning, as it starts from neutral atoms. Every run is a single point at a structure that r²SCAN relaxed in our DFT code, in a cell that a learned potential had quenched. A defect's structure is a minimum from a search about one site. It needn't be the lowest there, nor its charge the stable one. The cell has one defect for about 100 O, and a uniform background cancels any charge. Its O are matched to the perfect film's by the least movement, which also names any vacant site, and a distance from the defect is from the nearest of that site and its H. r²SCAN and LAK are meta-GGAs, and HSE06 is a screened hybrid. A quadrupole coupling, as NMR sees it, is C_Q = eQV_zz/h, where V_zz is the largest principal value in size of the electric field gradient at the nucleus, with the atoms at rest and no spin. η is that tensor's asymmetry, from 0 to 1, and near 1 the sign of C_Q means little. Q is 2.85783 for ²H, −25.58 for ¹⁷O, 772 for ¹¹⁵In, 107 for ⁷¹Ga and 122 for ⁶⁷Zn, in mb (Pyykkö, Mol. Phys. 116, 1328, 2018), the last good to 8%. The cores are frozen, so their polarisation is left out. The atoms described are any H, any hydroxyl's O, the nearest metal to any H on metal and, where electrons are trapped, the nearby metal or pair of metals whose spheres gain most s electrons in r²SCAN. Beside an H, those must also match the metals that hold the electrons in our DFT code. If that leaves no O or no metal, the most changed one is added, which is that within 4 Å whose 1s level the defect moves most, up or down. In, Ga and Zn count as bonded to O within 2.65, 2.35 and 2.5 Å, and to H within 2.45, 2.2 and 2.25, and H to O within 1.3.", "film's_making": "The film is modelled by 8 cubic, periodic and stoichiometric cells of 168 atoms, with no surface and no hydrogen of their own. A learned potential cooled each from a melt, at 10 K/ps from 1,900 to 700 K, at no pressure. r²SCAN relaxed the cells to zero pressure, though a cube keeps a shear stress of about 1 GPa, and aged them: it put a vacancy (neutral, and +2) or a proton at each O, or a hydride beside each metal atom, relaxed, undid that and relaxed again, and kept any form that was over 0.04 eV lower with no O–O or metal–metal bond. A wider search can still find lower ones. A sputtered or ALD film isn't made so, and its structure may differ.", "known_errors": "Against PySCF's r²SCAN with all electrons in 11 small molecules, the gradients at In, Ga and Zn were on average 10 to 12% too small with the usual potentials, and 2 to 4% with semicore ones, which free the next s and p shells. With either they were about 4% too small at O, and 3% too large at H. In four cells of amorphous InGaZnO₄, semicore potentials raised In's by 10%, Ga's by 9% and Zn's by 4%. No value here is corrected for that. In five defects' cells with the usual potentials, a cutoff of 600 eV or four k-points moved an element's in r²SCAN by under 1% on average. No larger cell was tried, and no second code has repeated a film.", "lab_check": "Against seven measured couplings of Zn, Ga and O in crystalline oxides and hydroxides, r²SCAN's median miss was 20%, which misses our bar of 15%, LAK's 20% and HSE06's 18%. r²SCAN's were 20 to 26% too small at three Ga, 43% at the one Zn, and up to 17% too large at three O. With semicore potentials, which we tried afterwards, its median miss was 18%. We found none at In or H, or in a film.", "series": "Quadrupole couplings: oxygen vacancies in amorphous Ga–Zn oxide (Ga:Zn = 2:1)", "cell": {"name": "cell 3, site 93", "atoms_with_no_defect": "Ga48 Zn24 O96", "side_Å": 12.69, "film's_density_g/cm³": 5.08}, "charge": "+2", "metals_about_the_vacant_site_in_the_perfect_film": "Ga2Zn2", "atoms_within_4_Å_of_the_defect_or_described_below,_by_their_numbers_in_this_cell,_xyz_in_Å": "the vacant site: 0.00 0.00 0.00; Ga 21: 0.43 -1.41 -1.55; O 110: -0.35 -2.18 -0.09; O 142: 0.01 0.28 -2.20; Ga 40: -0.55 1.94 -1.20; Zn 60: -0.53 -1.53 1.78; O 92: 1.86 0.16 1.78; O 117: 0.42 2.63 0.10; Zn 59: 2.18 1.54 0.42; O 145: 2.28 -1.59 -1.37; O 141: -2.24 1.52 -1.69; O 90: -2.74 1.21 1.39; O 113: -0.87 -0.26 3.19; O 129: 2.81 1.26 -1.42; O 121: -3.11 -1.47 -0.06; O 93: 1.11 -2.71 2.03; Ga 28: -1.60 0.58 -3.20; O 157: -0.04 2.29 2.83; Ga 17: 2.58 -1.51 2.10; Ga 39: 1.16 0.97 3.38; Zn 69: 1.75 1.45 -3.11; Zn 65: -2.18 -3.18 0.16; O 104: 0.36 2.91 -2.55; Ga 27: -1.82 1.44 3.19; O 156: 0.48 -2.55 -3.01; Ga 13: -3.81 -0.32 1.13", "nuclei": [{"nucleus": "¹⁷O of atom 104", "is": "the most changed O within 4 Å", "neighbours_(and_how_many_O_each_metal_has)": "Ga at 1.89 Å (5 O), Ga at 1.90 Å (4 O), Zn at 2.02 Å (4 O), Zn at 2.09 Å (4 O)", "from_the_defect_Å": 3.89, "in_the_perfect_film": "Ga at 1.82 Å (5 O), Zn at 1.90 Å (4 O), Zn at 1.94 Å (4 O)", "moved_from_there_Å": 0.18, "in_the_perfect_film_in_r²SCAN": {"C_Q_MHz": 4.14, "η": 0.85}, "C_Q_MHz": {"r²SCAN": 2.27, "LAK": 2.2, "HSE06": 2.36}, "η": {"r²SCAN": 0.88, "LAK": 0.83, "HSE06": 0.91}}, {"nucleus": "⁶⁷Zn of atom 69", "is": "the most changed metal within 4 Å", "neighbours": "O at 1.86, 2.00, 2.09 and 2.29 Å; nearest metal Ga at 2.85 Å", "from_the_defect_Å": 3.85, "in_the_perfect_film": "O at 1.90, 1.94, 2.06 and 2.06 Å; nearest metal Ga at 2.91 Å", "moved_from_there_Å": 0.19, "in_the_perfect_film_in_r²SCAN": {"C_Q_MHz": 19.3, "η": 0.96}, "C_Q_MHz": {"r²SCAN": -34.7, "LAK": -35.1, "HSE06": -36.6}, "η": {"r²SCAN": 0.9, "LAK": 0.91, "HSE06": 0.84}}], "other_atoms_within_4_Å": {"columns": "the atom (and its neighbours), its distance from the defect in Å, C_Q in MHz in the perfect film in r²SCAN, the same here in r²SCAN, LAK and HSE06, and η here in r²SCAN", "rows": ["Ga 21 (4 O, was 5 O) 2.14 -13.5 -13.8 -13.8 -14.3 0.58", "O 110 (Ga2Zn2) 2.21 2.91 -3.63 -3.34 -3.84 0.73", "O 142 (Ga3Zn, was Ga2Zn2) 2.22 3.86 3.04 2.87 3.17 0.70", "Ga 40 (4 O) 2.34 18.1 -38.7 -38.7 -40.7 0.74", "Zn 60 (4 O, was 5 O) 2.41 18.2 -23.3 -23.5 -24.6 0.31", "O 92 (Ga2Zn) 2.58 5.92 5.39 5.06 5.57 0.27", "O 117 (Ga2Zn2) 2.66 -3.97 -4.00 -3.78 -4.12 0.46", "Zn 59 (4 O, was 5 O) 2.71 -12.7 20.3 21.0 20.8 0.25", "O 145 (Ga3) 3.10 3.75 4.01 3.73 4.15 0.92", "O 141 (Ga2Zn) 3.19 4.90 3.69 3.50 3.79 0.87", "O 90 (Ga3) 3.30 3.37 5.42 5.10 5.56 0.19", "O 113 (Ga2Zn) 3.32 5.65 4.38 4.24 4.47 0.19", "O 129 (GaZn3) 3.39 -1.59 2.31 -2.23 2.38 0.99", "O 121 (GaZn2) 3.45 -4.50 5.06 4.68 5.24 0.87", "O 93 (Ga2Zn2) 3.57 -2.60 -2.73 -2.64 -2.82 0.48", "Ga 28 (4 O) 3.63 -10.1 21.1 21.3 21.8 0.86", "O 157 (Ga3) 3.64 6.40 6.65 6.28 6.85 0.23", "Ga 17 (4 O) 3.65 -13.1 14.4 14.5 15.3 0.84", "Ga 39 (4 O) 3.70 -10.3 -14.4 -14.6 -14.9 0.53", "Zn 65 (5 O, was 6 O) 3.86 19.4 20.6 21.1 20.9 0.45", "Ga 27 (5 O, was 4 O) 3.95 21.0 13.8 14.0 14.1 0.96", "O 156 (Ga2Zn) 3.97 3.71 4.58 4.27 4.73 0.04", "Ga 13 (4 O) 3.98 20.4 17.7 17.7 18.3 0.90"]}, "run_times": ["r²SCAN ground state, with core levels and field gradients, in VASP, 2 runs (167 to 168 atoms): 660 to 781 s each on 16 vCPUs (Intel Xeon).", "LAK ground state, with core levels and field gradients, in VASP (167 atoms): 748 s on 16 vCPUs (AMD EPYC).", "HSE06 ground state, with core levels and field gradients, in VASP (167 atoms): 2,742 s on 16 vCPUs (Intel Xeon)."]}